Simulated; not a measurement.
{"formula": "NaTeO2Br", "space_group": "P2_1/m", "property": "spin–orbit splittings at the band edges", "method": {"name": "r²SCAN with spin–orbit coupling", "program": "dft", "known_error": "In our tests on 11 semiconductors with no atom heavier than tellurium, r²SCAN's split-off energies were typically 5% under the measured ones (in Carrier and Wei, arXiv:cond-mat/0403409), while its gaps are usually too narrow, and its spin splittings have had only one test against measurement (Sakano et al., arXiv:1205.3005)."}, "notes": ["The bands, and so the gap, were made self-consistent with spin–orbit coupling, with no atom moved.", "The crystal has an inversion, which with time reversal keeps every level twofold, so no band's spins are split.", "Coordinates of k are in the reciprocal axes of the conventional cell.", "The remaining notes are on the crystal's structure and ground state.", "The gap in r²SCAN is typically 20 to 30% too narrow, by our tests."], "structure": {"cell": {"a": 6.796, "b": 4.059, "c": 7.431, "beta": 101.91}, "sites": [["Na", "2e", 0.181, 0.25, 0.4209], ["Te", "2e", 0.1592, 0.25, 0.9105], ["Br", "2e", 0.5279, 0.25, 0.7353], ["O", "2e", 0.0133, 0.25, 0.6757], ["O", "2e", 0.9414, 0.25, 0.0677]], "relaxed_in": "r²SCAN", "starting_structure": "a calculated one from the Alexandria database"}, "values": {"r²SCAN_gap_without_the_coupling_eV": 2.72, "r²SCAN_gap_with_the_coupling_eV": 2.63, "valence_top_at": "zone-boundary point k = (0.5, 0, −0.5)", "conduction_bottom_at": "near k = (0.19, 0.35, −0.5)", "valence_spin_splitting_meV": 0, "valence_spin_splitting_coefficient_α_eV_Å": 0, "conduction_spin_splitting_meV": 0, "conduction_spin_splitting_coefficient_α_eV_Å": 0}, "ground_state": {"method": "r²SCAN", "program": "dft", "energy_above_hull_meV_per_atom": 74, "magnetic_order": "none"}, "notes_on_the_results": {"notes": ["Without the coupling, neither edge is a threefold level that lies clear of the other bands, so no split-off energy is given."]}, "run_times": {"this_property": ["r²SCAN+SOC single point with band energies (10 atoms, 48 k-points, with a search for the band edges over many further k-points): 12 s on 16 vCPUs (Intel Xeon)."]}}